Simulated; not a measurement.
{"formula": "RuBi4I2", "space_group": "I4/m", "property": "electric field gradients and quadrupole couplings", "method": {"name": "r²SCAN+rVV10", "program": "dft", "known_error": "In our tests on 74 crystals, 83 quadrupole couplings of various elements lay typically 10% from the measured ones, and within 25% four times in five, though small ones can be far off."}, "notes": ["The gradients are for atoms at rest. Vzz is the tensor's principal value of largest size. A coupling is the size of eQVzz/h, for the isotope's tabulated quadrupole moment Q (Stone, IAEA, INDC(NDS)-0833, 2021, and for Bi arXiv:2503.19488). A site's number counts its element's sites in the structure's order. The gradients are calculated with harder PAW data than usual, which can change the gradients at elements other than Bi by about a tenth.", "Spin–orbit coupling is left out, which can move the gradients at and beside Bi and I. In our tests it moved some heavy elements' by next to nothing, and Bi's in Bi₂Se₃ by over half."], "caution": "The crystal's structure or ground state is in some doubt; see the notes after the results.", "structure": {"cell": {"a": 11.89, "c": 6.785}, "sites": [["Ru", "4e", 0, 0, 0.2098], ["Bi", "8h", 0.0923, 0.177, 0], ["Bi", "8h", 0.3334, 0.4349, 0], ["I", "8h", 0.1066, 0.6446, 0]], "relaxed_in": "r²SCAN+rVV10", "starting_structure": "a calculated one from the Materials Project"}, "values": {"sites": {"Ru": {"Vzz_1e21_V_per_m2": -3.27, "asymmetry": 0.0, "isotope": "101Ru", "quadrupole_coupling_size_MHz": 36.3, "highest_NQR_line_MHz": 10.9}, "Bi1": {"Vzz_1e21_V_per_m2": 109, "asymmetry": 0.48, "Vzz_axis": "at right angles to c", "isotope": "209Bi", "quadrupole_coupling_size_MHz": 1114, "highest_NQR_line_MHz": 182}, "Bi2": {"Vzz_1e21_V_per_m2": 33.9, "asymmetry": 0.46, "Vzz_axis": "at right angles to c", "isotope": "209Bi", "quadrupole_coupling_size_MHz": 346, "highest_NQR_line_MHz": 56.7}, "I": {"Vzz_1e21_V_per_m2": 33.1, "asymmetry": 0.6, "isotope": "127I", "quadrupole_coupling_size_MHz": 550, "highest_NQR_line_MHz": 156}}}, "ground_state": {"method": "r²SCAN+rVV10", "program": "dft", "energy_above_hull_meV_per_atom": 0, "magnetic_order": "none"}, "notes_on_the_results": {"notes": ["By Löwdin's projections, Bi1's p orbital along the axis of Vzz holds 0.69 electrons, and the two across it 1.05 each on average; Bi2's p orbital along the axis of Vzz holds 0.88 electrons, and the two across it 1.04 each on average. These counts move charge from anions to cations, so they compare only between sites with like neighbours, and to about 0.03 electron. In our tests such counts followed large changes of a gradient, but not always those of about 10%.", "The remaining notes are on the crystal's structure and ground state.", "Spin–orbit coupling narrows the gap in r²SCAN+rVV10 little, if at all. In our tests on such compounds of Pb, Bi or Po, that gap was typically 20 to 30% narrower than HSE06's, which may itself be too wide."]}, "run_times": {"this_property": ["r²SCAN+rVV10 single point with electric field gradients (14 atoms, 96 k-points, 800 eV cutoff): 51 s on 16 vCPUs (AMD EPYC).", "r²SCAN+rVV10 single point (14 atoms, 96 k-points): 23 s on 16 vCPUs (AMD EPYC).", "Together these used 20 vCPU-minutes."]}}